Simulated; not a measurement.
{"series": "Guests put into the same voids of amorphous Ta₃₉Al₁₄N₄₇, in which only the guest changes", "guest": "Pd", "host": "amorphous Ta₃₉Al₁₄N₄₇", "what": "One extra Pd atom, put in turn into each cell's roomiest void and the roomiest that lies 4.5 Å or more from that, and the lowest way that was found out of the place in which it comes to rest. That can be the site of a host atom, which it has pushed away. These are single hops, often uphill or with neighbours moving too, and not a path across the film.", "method": "Plane-wave PAW DFT in our DFT code, in neutral cells at the host's own lattice, with a Gaussian smearing of 0.1 eV and no vibrational terms. r²SCAN relaxed the atoms to about 0.025 eV/Å, and ran climbing-image elastic bands to 0.06, at the one k-point (¼, ¼, ¼) and without the program's default test that a top has only one unstable direction. Its energies are single points with a search for lower electronic states, on a shifted 2×2×2 mesh, with a smooth cutoff centred on 510 eV, and are extrapolated to no smearing. PBEsol and RPBE have the same structures, scaled to the host's volume in that functional, with no relaxation or search of their own, so a very low barrier can come out negative. They start from r²SCAN's state, or for a foreign guest from V to Ni afresh, with a moment on it.", "search": "The learned potential PET-MAD-S 1.6 let the guest fall, up to six times, to any lower state that it found within 2 Å or behind a barrier under 0.3 eV. It then pulled it in up to 16 directions until it rested in a well 2 Å or more away, and relaxed up to six of those paths. r²SCAN ran up to four of the lowest. From r²SCAN's start, another learned potential then made bands to up to 32 points around the guest, and r²SCAN ran up to three of the lowest. Where r²SCAN met a lower start, both searches proposed again from there, for up to six rounds in all. r²SCAN's lowest band from the last start that moves the guest 1.8 Å or more is given, with any that ends in a well preferred.", "definitions": "The solution energy is the cell's with the guest, less the host's and that of an atom of the guest's element. Where the host relaxed to a lower state once the guest was taken out, that state is the reference (host_settled_by_eV). The barrier is the path's top over its start, and the top over the element is the sum of those two. Any settling of the glass along the path counts in its top and end. An element's reference is its crystal, relaxed in each functional: face-centred cubic Pd (μB an atom: 0.4 in r²SCAN, 0.2 in PBEsol, 0.4 in RPBE, though the real metal is no magnet). A rate is (kT/h) exp(−barrier/kT), with that prefactor assumed, for a guest that is already at the start. It ignores the hop back, and so is no rate of diffusion. Neighbours lie within 0.45 Å of the sum of the two covalent radii. Charges and volumes are Bader's, and are null where the program warned of unstable basins at or beside the guest, and for Be, whose charges proved erratic. Moments are Hirshfeld's, and in a host that is otherwise no magnet a small one on the cell alone may be an artefact. atoms_near lists those within 3.6 Å of the guest, by their x, y and z from it in Å. band is at the one k-point, and gives each image's distance of the guest from its start in Å, and its energy in eV. Of the other bands, an unfinished one was usually stopped as too high, so its top is no saddle, and one to no well ends under 0.05 eV below its top. band's_warnings are the program's own codes. estimated_change_at_a_relaxed_volume_eV comes from the pressures and the bulk modulus, and isn't included in any value.", "lab_check": "This missed its check. It rests on three loose measurements of Cu's activation energy, with a mark of 25% on average. The last probably includes the energy of solution, and our mean top over the element is 58% under it. We found no value that we could use for amorphous Ta–N, Ta–Si–N, Ti–Si–N, W–N or a carbide. In 32 scored cases in metallic glasses the same barrier was on average 53% off, and too low in all. So these single hops' barriers and rates shouldn't be taken for those of long-range diffusion. No solution energy was checked.", "known_errors": "Sites differ, so in nitrides and carbides a case's mean solution energy has a standard error of about 0.24 eV (34% of its typical size), and its mean barrier one of 0.23 eV (18%). In other hosts those are 0.16 eV (26%) and 0.18 eV (16%). A missed path leaves a barrier too high, and a missed site leaves a solution energy too high and usually its barrier too low. A settling of the glass that no run exposed counts as binding, and leaves a solution energy too low. The later rounds of the search lowered the first round's top by over 0.1 eV in 161 of 791 voids. In 5% of hops the motion across the top is chiefly the host's, so the barrier of the guest's own step may differ. In 15 cases, a search twice as hard from another seed moved 90 solution energies by a mean of 0.24 eV (31% of their mean size): 22 down and 14 up by over 0.1 eV, and at worst by 2.0. It moved 88 barriers by a mean of 0.29 eV (22% of their mean size): 22 down and 24 up by over 0.1 eV, and at worst by 2.5. It moved those 15 cases' mean barriers by a mean of 0.16 eV (12% of their mean size). Going from the one k-point to the mesh moved 1309 barriers of voids and vacancies by a mean of 0.05 eV (5% of their mean size), and a 3×3×3 mesh then moved 16 voids' barriers by a mean of 0.02 eV (1% of their mean size). VASP's r²SCAN, on the same structures, differed from 23 barriers by a mean of 0.005 eV (0.5% of their mean size). The test of a top's order left 13 voids' barriers unchanged, 12 of them in metallic glasses. Three more, in trial cells of nitrides, gave no comparison, as the repeat found a lower start. No larger cell was tried.", "the_host": {"cells": "3 periodic cells with no surface, chosen from four or five for a low energy and no strong Bragg peak, though so small a cell can be partly ordered or demixed. Learned potentials quenched them from the melt (NEP89, under 1 GPa, at about 500 and 600 K/ps; PET-MAD-S 1.6 at about 200 K/ps), with springs to keep hot anions from pairing. The learned PET-MAD-S 1.6 annealed each briefly and kept whichever of 430 or more local disturbances, swaps of unlike atoms among them, lowered it, and r²SCAN relaxed it to about zero stress. Such a glass can still settle further, and a deposited film can be more porous, less pure or crystalline.", "atoms_in_a_cell": {"Al": 16, "N": 52, "Ta": 44}, "in_r²SCAN_without_spin": {"density_g_cm3": 11.05, "one_cell's_rough_bulk_modulus_GPa": 220, "states_at_the_Fermi_level_per_eV_and_atom": 0.23}}, "over_the_voids": {"solution_energy_eV": {"count": 6, "mean": {"r²SCAN": 0.93, "PBEsol": 0.78, "RPBE": 0.94}, "r²SCAN's_range": [-0.49, 2.28], "r²SCAN's_standard_error": 0.4, "methods'_agreement_beyond_0.05_eV": {"on_each_member's_sign": {"agree": 6, "disagree": 0}, "on_each_pair's_order": {"agree": 14, "disagree": 1}}}, "barrier_eV": {"count": 6, "mean": {"r²SCAN": 1.22, "PBEsol": 1.0, "RPBE": 0.97}, "r²SCAN's_range": [0.6, 1.73], "r²SCAN's_standard_error": 0.2, "methods'_agreement_beyond_0.05_eV": {"on_each_member's_sign": {"agree": 6, "disagree": 0}, "on_each_pair's_order": {"agree": 11, "disagree": 1, "too_close_to_tell": 3}}}, "top_over_the_element_eV": {"count": 6, "mean": {"r²SCAN": 2.15, "PBEsol": 1.77, "RPBE": 1.91}, "r²SCAN's_range": [0.78, 3.9], "r²SCAN's_standard_error": 0.46, "methods'_agreement_beyond_0.05_eV": {"on_each_member's_sign": {"agree": 6, "disagree": 0}, "on_each_pair's_order": {"agree": 14, "disagree": 1}}}}, "voids": [{"cell": 1, "doubts": ["Some of these results are doubtful; see the notes after them."], "solution_energy_eV": {"r²SCAN": 1.38, "PBEsol": 0.93, "RPBE": 1.37}, "barrier_eV": {"r²SCAN": 0.9, "PBEsol": 0.74, "RPBE": 0.68}, "top_over_the_element_eV": {"r²SCAN": 2.28, "PBEsol": 1.67, "RPBE": 2.06}, "end_over_start_eV": {"r²SCAN": 0.49, "PBEsol": 0.46, "RPBE": 0.22}, "log10_of_the_hop's_rate_per_s": {"100 °C": {"r²SCAN": 0.7, "PBEsol": 2.8, "RPBE": 3.7, "spread": 3.0}, "400 °C": {"r²SCAN": 6.4, "PBEsol": 7.6, "RPBE": 8.0, "spread": 1.6}}, "in_r²SCAN": {"start's_distance_from_the_void_Å": 0.9, "at_the_start": {"neighbours": {"Al": {"count": 2, "shortest_Å": 2.42, "mean_Å": 2.68}, "N": {"count": 2, "shortest_Å": 2.25, "mean_Å": 2.33}, "Ta": {"count": 7, "shortest_Å": 2.67, "mean_Å": 3.0}}, "charge_e": -0.96, "volume_Å³": 19.8, "moment_μB": 0.0}, "host_atoms_displaced_over_1_Å_at_the_start": {"N": 1}, "rise_in_the_cell's_pressure_on_insertion_GPa": 1.04, "estimated_change_at_a_relaxed_volume_eV": {"solution_energy": -0.02, "barrier": -0.01}, "at_the_top": {"neighbours": {"Al": {"count": 1, "shortest_Å": 2.4, "mean_Å": 2.4}, "Ta": {"count": 6, "shortest_Å": 2.45, "mean_Å": 2.85}}, "charge_e": -1.4, "volume_Å³": 23.4, "moment_μB": 0.0, "atoms_near": "Al -0.73 1.24 -1.91; Ta -2.30 0.41 0.74; Ta 1.80 -0.12 2.09; Ta 1.14 2.49 0.82; Ta 0.86 -2.72 -0.29; N 0.46 0.25 -2.98; Ta -1.96 -2.33 -0.24; N -0.50 -2.44 -1.79; N 1.68 -2.09 1.53; N 0.60 1.62 2.58; N 2.33 -1.62 -1.30; Ta -0.38 -2.13 2.26; N 2.93 1.41 1.15; N -2.08 1.63 2.22"}, "moving_most_across_the_top": "N, 4.7 Å from the guest", "at_the_end": {"neighbours": {"Al": {"count": 1, "shortest_Å": 2.39, "mean_Å": 2.39}, "Ta": {"count": 8, "shortest_Å": 2.72, "mean_Å": 3.03}}, "charge_e": null, "moment_μB": 0.0}, "jump_Å": 2.15, "neighbours_left_behind": 6, "other_atoms_that_moved_over_1_Å": ["Al 2.4", "Ta 2.1"], "band": [[0.0, 0.0], [0.7, 0.65], [1.1, 0.68], [1.2, 0.65], [1.2, 0.8], [1.3, 0.23], [1.4, -0.26], [1.6, -0.3], [2.1, 0.14], [2.2, 0.38], [2.1, 0.42]], "band's_warnings": ["neb_end_point"], "other_bands'_tops_eV": ["1.36 (unfinished)", "2.77 (unfinished)", "4.44 (unfinished)"], "moved_with_spin": false, "rise_in_the_cell's_pressure_from_start_to_top_GPa": 0.15}, "notes_on_the_results": {"doubts": ["The motion across the top is chiefly that of other atoms, so the barrier of the hopping atom's own step may differ."]}}, {"cell": 1, "solution_energy_eV": {"r²SCAN": 2.28, "PBEsol": 2.1, "RPBE": 2.15}, "barrier_eV": {"r²SCAN": 1.62, "PBEsol": 1.32, "RPBE": 1.26}, "top_over_the_element_eV": {"r²SCAN": 3.9, "PBEsol": 3.42, "RPBE": 3.41}, "end_over_start_eV": {"r²SCAN": 1.25, "PBEsol": 0.92, "RPBE": 0.96}, "log10_of_the_hop's_rate_per_s": {"100 °C": {"r²SCAN": -9.0, "PBEsol": -5.0, "RPBE": -4.1, "spread": 4.9}, "400 °C": {"r²SCAN": 1.0, "PBEsol": 3.2, "RPBE": 3.7, "spread": 2.7}}, "in_r²SCAN": {"start's_distance_from_the_void_Å": 2.9, "at_the_start": {"neighbours": {"Al": {"count": 3, "shortest_Å": 2.27, "mean_Å": 2.46}, "Ta": {"count": 4, "shortest_Å": 2.47, "mean_Å": 2.73}}, "charge_e": -2.1, "volume_Å³": 24.5, "moment_μB": 0.0, "atoms_near": "Al 1.38 -1.47 1.05; Ta -1.49 1.59 1.16; Ta 0.27 -1.47 -2.04; Al -1.66 -1.93 0.13; Al -0.60 1.67 -1.85; Ta 1.86 1.74 -0.74; N 0.00 0.98 2.62; N 2.10 -1.94 -0.63; N -2.26 1.89 -0.79; N -1.29 0.19 -2.81; N 0.34 -2.05 2.46; Ta 1.98 1.26 2.25; N -1.54 -2.61 -1.62; Ta -1.16 -0.51 3.31"}, "host_atoms_displaced_over_1_Å_at_the_start": {"N": 2}, "rise_in_the_cell's_pressure_on_insertion_GPa": 3.27, "estimated_change_at_a_relaxed_volume_eV": {"solution_energy": -0.19, "barrier": -0.07}, "at_the_top": {"neighbours": {"Al": {"count": 2, "shortest_Å": 2.33, "mean_Å": 2.5}, "N": {"count": 2, "shortest_Å": 2.16, "mean_Å": 2.27}, "Ta": {"count": 6, "shortest_Å": 2.45, "mean_Å": 2.94}}, "charge_e": null, "moment_μB": 0.0, "atoms_near": "N -1.93 -0.67 0.71; Al 0.68 0.21 -2.22; N -0.56 -1.26 -1.93; Ta -0.40 -0.20 2.41; Ta 2.49 0.15 0.11; Al -2.27 -0.70 -1.21; N -0.27 1.89 -2.35; Al -1.38 -2.52 1.05; Ta 1.14 2.65 -1.05; Ta 0.99 2.23 1.91; Ta 0.90 -2.85 -1.13; N -0.21 3.21 0.39; Ta -1.79 2.69 -0.90; N -2.76 1.03 -1.72; N 2.58 2.26 0.33; Al -3.27 0.60 1.06; N -0.85 1.76 2.92"}, "moving_most_across_the_top": "the guest", "at_the_end": {"neighbours": {"Al": {"count": 2, "shortest_Å": 2.35, "mean_Å": 2.51}, "N": {"count": 2, "shortest_Å": 2.16, "mean_Å": 2.35}, "Ta": {"count": 5, "shortest_Å": 2.48, "mean_Å": 2.69}}, "charge_e": null, "moment_μB": 0.0}, "jump_Å": 2.59, "neighbours_left_behind": 4, "other_atoms_that_moved_over_1_Å": ["Al 1.4", "N 1.1", "Al 1.0"], "band": [[0.0, 0.0], [0.1, 0.26], [0.2, 0.55], [0.4, 0.53], [0.6, 0.56], [0.9, 0.77], [1.4, 1.3], [2.0, 1.72], [2.6, 1.38]], "other_bands'_tops_eV": ["2.17 (unfinished)", "2.40 (unfinished)", "2.20 (unfinished)"], "moved_with_spin": false, "rise_in_the_cell's_pressure_from_start_to_top_GPa": 0.52}}, {"cell": 2, "solution_energy_eV": {"r²SCAN": 0.17, "PBEsol": 0.15, "RPBE": 0.14}, "barrier_eV": {"r²SCAN": 0.6, "PBEsol": 0.54, "RPBE": 0.47}, "top_over_the_element_eV": {"r²SCAN": 0.78, "PBEsol": 0.69, "RPBE": 0.61}, "end_over_start_eV": {"r²SCAN": 0.15, "PBEsol": 0.1, "RPBE": 0.08}, "log10_of_the_hop's_rate_per_s": {"100 °C": {"r²SCAN": 4.7, "PBEsol": 5.6, "RPBE": 6.5, "spread": 1.8}, "400 °C": {"r²SCAN": 8.6, "PBEsol": 9.1, "RPBE": 9.6, "spread": 1.0}}, "in_r²SCAN": {"start's_distance_from_the_void_Å": 1.4, "at_the_start": {"neighbours": {"Al": {"count": 1, "shortest_Å": 2.94, "mean_Å": 2.94}, "N": {"count": 1, "shortest_Å": 2.31, "mean_Å": 2.31}, "Ta": {"count": 5, "shortest_Å": 2.54, "mean_Å": 2.81}}, "charge_e": -0.75, "volume_Å³": 21.1, "moment_μB": 0.0}, "host_atoms_displaced_over_1_Å_at_the_start": {"N": 5}, "rise_in_the_cell's_pressure_on_insertion_GPa": 2.28, "estimated_change_at_a_relaxed_volume_eV": {"solution_energy": -0.07, "barrier": -0.01}, "at_the_top": {"neighbours": {"Al": {"count": 1, "shortest_Å": 3.01, "mean_Å": 3.01}, "N": {"count": 1, "shortest_Å": 2.54, "mean_Å": 2.54}, "Ta": {"count": 5, "shortest_Å": 2.53, "mean_Å": 2.9}}, "charge_e": -0.67, "volume_Å³": 21.6, "moment_μB": 0.0}, "moving_most_across_the_top": "the guest", "at_the_end": {"neighbours": {"Al": {"count": 1, "shortest_Å": 2.49, "mean_Å": 2.49}, "N": {"count": 1, "shortest_Å": 2.28, "mean_Å": 2.28}, "Ta": {"count": 6, "shortest_Å": 2.6, "mean_Å": 2.84}}, "charge_e": -0.94, "volume_Å³": 20.9, "moment_μB": 0.0}, "jump_Å": 2.31, "neighbours_left_behind": 5, "other_atoms_that_moved_over_1_Å": ["Ta 1.4"], "band": [[0.0, 0.0], [0.4, 0.31], [1.0, 0.56], [1.3, 0.63], [1.4], [1.7, 0.62], [2.1, 0.33], [2.3, 0.21]], "other_bands'_tops_eV": ["0.72", "0.72", "4.33 (unfinished)", "5.29 (unfinished)"], "proposed_paths_that_gave_no_band": 1, "moved_with_spin": false, "rise_in_the_cell's_pressure_from_start_to_top_GPa": 0.17}}, {"cell": 2, "solution_energy_eV": {"r²SCAN": 0.93, "PBEsol": 0.7, "RPBE": 0.99}, "barrier_eV": {"r²SCAN": 1.73, "PBEsol": 1.51, "RPBE": 1.43}, "top_over_the_element_eV": {"r²SCAN": 2.66, "PBEsol": 2.21, "RPBE": 2.42}, "end_over_start_eV": {"r²SCAN": 1.34, "PBEsol": 1.17, "RPBE": 1.12}, "log10_of_the_hop's_rate_per_s": {"100 °C": {"r²SCAN": -10.4, "PBEsol": -7.5, "RPBE": -6.5, "spread": 3.9}, "400 °C": {"r²SCAN": 0.2, "PBEsol": 1.9, "RPBE": 2.4, "spread": 2.2}}, "in_r²SCAN": {"start's_distance_from_the_void_Å": 2.7, "at_the_start": {"neighbours": {"Al": {"count": 1, "shortest_Å": 2.62, "mean_Å": 2.62}, "N": {"count": 2, "shortest_Å": 2.26, "mean_Å": 2.35}, "Ta": {"count": 6, "shortest_Å": 2.63, "mean_Å": 2.77}}, "charge_e": -0.57, "volume_Å³": 17.4, "moment_μB": 0.0}, "host_atoms_displaced_over_1_Å_at_the_start": {"N": 1}, "rise_in_the_cell's_pressure_on_insertion_GPa": 0.8, "estimated_change_at_a_relaxed_volume_eV": {"solution_energy": 0.0, "barrier": -0.04}, "at_the_top": {"neighbours": {"Al": {"count": 2, "shortest_Å": 2.36, "mean_Å": 2.38}, "N": {"count": 2, "shortest_Å": 2.06, "mean_Å": 2.07}, "Ta": {"count": 3, "shortest_Å": 2.58, "mean_Å": 2.74}}, "charge_e": null, "moment_μB": 0.0, "atoms_near": "N 1.22 -1.55 -0.58; N -1.27 1.51 -0.64; Al -0.64 -2.03 -1.03; Al -2.11 0.59 1.00; Ta 0.49 1.37 -2.13; N -0.78 0.06 2.47; Ta 2.72 -0.14 -0.31; Ta -0.88 -1.94 1.98; N 2.40 -0.08 1.76; Al 0.98 0.67 2.83; N 0.89 3.14 -0.93; N 0.99 -2.67 2.02; N -3.55 0.01 -0.34; Ta -3.02 -1.94 0.09"}, "moving_most_across_the_top": "the guest", "at_the_end": {"neighbours": {"Al": {"count": 2, "shortest_Å": 2.41, "mean_Å": 2.46}, "N": {"count": 2, "shortest_Å": 2.02, "mean_Å": 2.03}, "Ta": {"count": 7, "shortest_Å": 2.58, "mean_Å": 3.07}}, "charge_e": null, "moment_μB": 0.0}, "jump_Å": 2.58, "neighbours_left_behind": 6, "other_atoms_that_moved_over_1_Å": ["Al 1.9", "Al 1.7", "N 1.2", "N 1.2"], "band": [[0.0, 0.0], [0.1, 0.12], [0.1, 0.04], [0.3, 0.75], [0.3, 1.16], [1.2, 1.35], [1.9, 1.66], [2.5, 1.42], [2.6, 1.17], [2.6, 1.31]], "band's_warnings": ["neb_end_point"], "other_bands'_tops_eV": ["1.83", "1.83", "1.83 (unfinished)", "2.20 (unfinished)", "2.42 (unfinished)"], "moved_with_spin": false, "rise_in_the_cell's_pressure_from_start_to_top_GPa": 1.04}}, {"cell": 3, "doubts": ["Some of these results are doubtful; see the notes after them."], "barrier_eV": {"PBEsol": 0.75, "RPBE": 0.52}, "end_over_start_eV": {"PBEsol": 0.45, "RPBE": 0.26}, "log10_of_the_hop's_rate_per_s": {"100 °C": {"r²SCAN": 1.1, "PBEsol": 2.7, "RPBE": 5.9, "spread": 4.8}, "400 °C": {"r²SCAN": 6.6, "PBEsol": 7.5, "RPBE": 9.3, "spread": 2.7}}, "in_r²SCAN": {"start's_distance_from_the_void_Å": 1.3, "at_the_start": {"neighbours": {"Al": {"count": 1, "shortest_Å": 2.44, "mean_Å": 2.44}, "N": {"count": 3, "shortest_Å": 2.11, "mean_Å": 2.28}, "Ta": {"count": 7, "shortest_Å": 2.76, "mean_Å": 3.04}}, "charge_e": -0.28, "volume_Å³": 17.9, "moment_μB": 0.0}, "host_atoms_displaced_over_1_Å_at_the_start": {}, "rise_in_the_cell's_pressure_on_insertion_GPa": 1.23, "estimated_change_at_a_relaxed_volume_eV": {"solution_energy": -0.03, "barrier": -0.08}, "at_the_top": {"neighbours": {"Al": {"count": 1, "shortest_Å": 2.39, "mean_Å": 2.39}, "N": {"count": 1, "shortest_Å": 2.15, "mean_Å": 2.15}, "Ta": {"count": 7, "shortest_Å": 2.47, "mean_Å": 2.8}}, "charge_e": -1.29, "volume_Å³": 19.7, "moment_μB": 0.0}, "moving_most_across_the_top": "Al, 2.4 Å from the guest", "at_the_end": {"neighbours": {"Al": {"count": 1, "shortest_Å": 2.42, "mean_Å": 2.42}, "N": {"count": 1, "shortest_Å": 2.15, "mean_Å": 2.15}, "Ta": {"count": 7, "shortest_Å": 2.48, "mean_Å": 2.8}}, "charge_e": -1.23, "volume_Å³": 19.4, "moment_μB": 0.0}, "jump_Å": 2.21, "neighbours_left_behind": 6, "other_atoms_that_moved_over_1_Å": [], "band": [[0.0, 0.0], [0.2, 0.14], [0.4, 0.45], [0.8, 0.21], [0.9, 0.13], [1.2, 0.4], [1.6, 0.58], [1.9, 0.64], [2.1, 0.73], [2.2, 0.8], [2.2, 0.5]], "other_bands'_tops_eV": ["1.34 (unfinished)", "1.43 (unfinished)"], "proposed_paths_that_gave_no_band": 1, "moved_with_spin": false, "rise_in_the_cell's_pressure_from_start_to_top_GPa": 1.13}, "notes_on_the_results": {"doubts": ["The motion across the top is chiefly that of other atoms, so the barrier of the hopping atom's own step may differ."]}}, {"cell": 3, "solution_energy_eV": {"r²SCAN": -0.49, "PBEsol": -0.2, "RPBE": -0.35}, "barrier_eV": {"r²SCAN": 1.58, "PBEsol": 1.11, "RPBE": 1.44}, "top_over_the_element_eV": {"r²SCAN": 1.1, "PBEsol": 0.91, "RPBE": 1.09}, "end_over_start_eV": {"r²SCAN": 1.28, "PBEsol": 0.71, "RPBE": 1.2}, "log10_of_the_hop's_rate_per_s": {"100 °C": {"r²SCAN": -8.5, "PBEsol": -2.1, "RPBE": -6.5, "spread": 6.4}, "400 °C": {"r²SCAN": 1.3, "PBEsol": 4.8, "RPBE": 2.4, "spread": 3.5}}, "in_r²SCAN": {"start's_distance_from_the_void_Å": 2.2, "at_the_start": {"neighbours": {"Al": {"count": 3, "shortest_Å": 2.39, "mean_Å": 2.43}, "N": {"count": 1, "shortest_Å": 2.14, "mean_Å": 2.14}, "Ta": {"count": 6, "shortest_Å": 2.66, "mean_Å": 3.01}}, "charge_e": null, "moment_μB": 0.0}, "host_atoms_displaced_over_1_Å_at_the_start": {"Al": 1}, "rise_in_the_cell's_pressure_on_insertion_GPa": 2.58, "estimated_change_at_a_relaxed_volume_eV": {"solution_energy": -0.13, "barrier": 0.06}, "at_the_top": {"neighbours": {"Al": {"count": 2, "shortest_Å": 2.35, "mean_Å": 2.43}, "N": {"count": 2, "shortest_Å": 2.27, "mean_Å": 2.4}, "Ta": {"count": 6, "shortest_Å": 2.62, "mean_Å": 2.98}}, "charge_e": null, "moment_μB": 0.0}, "moving_most_across_the_top": "Al, 2.5 Å from the guest", "at_the_end": {"neighbours": {"Al": {"count": 2, "shortest_Å": 2.51, "mean_Å": 2.64}, "N": {"count": 3, "shortest_Å": 2.24, "mean_Å": 2.34}, "Ta": {"count": 7, "shortest_Å": 2.76, "mean_Å": 3.05}}, "charge_e": null, "moment_μB": 0.0}, "jump_Å": 2.05, "neighbours_left_behind": 5, "other_atoms_that_moved_over_1_Å": ["Al 1.9", "Al 1.3", "N 1.0"], "band": [[0.0, 0.0], [0.1, 0.2], [0.1, 0.34], [0.2, 0.32], [0.7, 0.6], [1.1, 1.12], [1.4, 1.4], [1.5, 1.44], [1.7, 1.58], [1.7, 1.38], [2.0, 1.25]], "other_bands'_tops_eV": ["3.46", "1.99 (unfinished)", "2.47 (unfinished)", "3.59 (unfinished)", "4.28 (unfinished)"], "proposed_paths_that_gave_no_band": 1, "moved_with_spin": false, "rise_in_the_cell's_pressure_from_start_to_top_GPa": -0.75}}], "run_times": ["a search for paths on the learned potential PET-MAD-S 1.6 (113 atoms): 4,335 s on 16 vCPUs (AMD EPYC).", "r²SCAN relaxations and elastic bands in our DFT code, for a guest in a void, 19 runs (113 atoms): 29 to 169 s each on one H100.", "searches for saddles and their ends with a learned potential, and not DFT, 9 runs (113 atoms): 37 to 109 s each on one shared H100.", "searches for lower electronic states, and single points in r²SCAN, PBEsol and RPBE, in our DFT code, 7 runs (112 to 113 atoms): 63 to 123 s each on one H100.", "a search for paths on the learned potential PET-MAD-S 1.6, 4 runs (113 atoms): 1,512 to 3,309 s each on 4 vCPUs (AMD EPYC).", "r²SCAN relaxation of an element's crystal in our DFT code (1 atoms): 9 s on 8 vCPUs (AMD EPYC).", "PBEsol relaxation of an element's crystal in our DFT code (1 atoms): 9 s on 8 vCPUs (AMD EPYC).", "RPBE relaxation of an element's crystal in our DFT code (1 atoms): 8 s on 8 vCPUs (AMD EPYC).", "searches for lower electronic states, and single points in r²SCAN, PBEsol and RPBE, in our DFT code, 3 runs (112 atoms): 40 to 44 s each on one H200."]}